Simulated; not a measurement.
{"formula": "SrCoGa", "space_group": "P4/nmm", "property": "plasma frequency and Fermi velocity", "method": {"name": "r²SCAN+rVV10", "program": "The DFT code and BoltzTraP2 26.3.1", "known_error": "In our tests on 28 metals, its plasma frequencies missed the measured ones by 13% in the median and were mostly too high, most of all in the magnets Fe and FeSn, at 1.7 and 2.6 times the measured."}, "notes": ["BoltzTraP2 interpolated the bands from 147 irreducible k-points. The sums over the Fermi surface are at 300 K, without spin–orbit coupling. The plasma frequency is Drude's, unscreened. All electrons are taken to have one mean free path λ, which isn't calculated. Correlations that make electrons heavier are left out.", "These are the figures of the magnetic order that is given, and can change much with that order.", "The remaining notes are on the crystal's structure and ground state.", "r²SCAN puts the magnetic metals Cr, Fe and Co too low in energy beside many of their compounds, so one that has been made can seem unstable, most of all where that element is among its competing phases.", "r²SCAN+rVV10 can give a metal moments that are too large, or that the real one lacks, and can choose the wrong order."], "caution": "The crystal's structure or ground state is in some doubt; see the notes after the results.", "values": {"plasma_frequency_eV": 2.66, "rms_fermi_velocity_1e5_m_per_s": 2.87, "resistivity_times_mean_free_path_1e-16_ohm_m2": 21.8, "lowest_plasma_frequency_eV": 2.13, "highest_plasma_frequency_eV": 2.89, "resistivity_times_mean_free_path_along_best_axis_1e-16_ohm_m2": 18.2, "resistivity_times_mean_free_path_along_worst_axis_1e-16_ohm_m2": 36.0}, "structure": {"origin_choice": 2, "cell": {"a": 4.393, "c": 7.01}, "sites": [["Sr", "2c", 0.25, 0.25, 0.3174], ["Co", "2a", 0.75, 0.25, 0], ["Ga", "2c", 0.25, 0.25, 0.8429]], "relaxed_in": "r²SCAN+rVV10", "starting_structure": "a calculated one from the Alexandria database"}, "ground_state": {"method": "r²SCAN+rVV10", "program": "dft", "energy_above_hull_meV_per_atom": 150, "magnetic_order": "antiferromagnetic"}, "notes_on_the_results": {"notes": ["The plasma frequency is 2.89 eV in the ab plane and 2.13 along c, with a root mean square of 2.66. On their own k-mesh, these sums have 0.74 states per eV and atom at the Fermi level.", "The resistivity times λ is 18.2 × 10⁻¹⁶ Ω m² in the ab plane and 36.0 along c, with a harmonic mean of 21.8.", "The remaining notes are on the crystal's structure and ground state.", "The crystal's strongest bonds, judged by their lengths, formed layers before its relaxation, and now form a three-dimensional network."]}, "run_times": {"this_property": ["r²SCAN+rVV10 single point with band energies, 3 runs (6 atoms, 640 k-points, spin-polarised): from 16 s (bands at 72 k-points) to 25 s (bands at 320 k-points) on 16 vCPUs (AMD EPYC), summing to 59 s.", "BoltzTraP2, band interpolation and Boltzmann transport, 2 runs (6 atoms, 10 bands): 3 s (72 irreducible k-points) and 4 s (147 irreducible k-points) on 4 vCPUs (Intel Xeon).", "Together these used 16 vCPU-minutes."]}}